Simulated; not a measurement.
{"step": "Ni(Cp)* → Ni(cyclo[CCHCHCHCH])* + H*", "covered_by": "I*, 3 in the cell, or 3.2 a nm²", "abbreviations": {"Cp": "cyclopentadienyl, C5H5"}, "face": "NiAl(110)", "about": "Part of a network of reactions for the thermal atomic layer deposition of NiAl on itself. The slab was cut from the crystal at rev-vdW-DF2's lattice (a = 2.881 Å), and is 6.2 Å thick, with its lowest 50% of atoms held and Al and Ni outermost. In rev-vdW-DF2 it had the lowest surface energy of 8 endings of 5 low-index faces that aren't polar, each in its smallest cell, at chemical potentials midway between those of the film's equilibria with its two neighbouring solids. In rev-vdW-DF2's tests of this slab with Cl, CO and an adatom, a finer k-mesh than the energies' moved an energy of adsorption by up to 0.02 eV (1.2%), a wider cell (where the site was the same) by 0.01 eV (1.1%), and more held layers by 0.04 eV (2.9%), where the percentages are of those energies' mean size.", "method": "Plane-wave PAW DFT in our DFT code. rev-vdW-DF2 made the structures and vibrations, from starts that learned potentials proposed, and r²SCAN+rVV10, optB88-vdW and RPBE are single points on those structures. optB88-vdW is close kin to rev-vdW-DF2, so their agreement shows little. RPBE has no dispersion, so it binds large fragments too weakly, to the slab and to each other. A star marks what is adsorbed. Energies are electronic, with no zero-point energy unless they say so. PET-MAD ran with D3 dispersion. The slab is Al32Ni32, with its lowest 32 atoms held, in a cell of 0.94 nm² by 25 Å, with a dipole correction. Its k-mesh is 2×2 shifted for structures and 3×3 for energies, which are extrapolated from a Gaussian smearing of 0.2 eV. Each energy had a search for lower electronic states. rev-vdW-DF2's also tested for a magnet, and the other methods have spin only where it found one. In a bond or a structure the slab's atoms are marked (s) and the layer's (l), and z is from the slab's highest atom under the layer alone. Atoms count as bonded within 1.22 times the sum of their covalent radii plus 0.1 Å, and hollows of different stacking aren't told apart. Wavenumbers are with the slab held still, so by the reduced mass the stretch of a bond to one of its atoms is too low, by up to about half where that atom is much the lighter. The layer is held still too, so the stretch of a heavy atom's bond to one of its light atoms can be several times too low. The layer's copies are spectators, and whatever the equation names is added to them. Every structure has that same count, which stay whole on the slab but are arranged anew, and its energy is taken against the layer alone, as its own search arranged it, which needn't be the lowest way. What is added can squeeze the spectators into the rest of a small cell, which can cost more than on a wide face at this coverage. Only a metal atom that is added, bare or in a complex, may bond to spectators, and not if one of its ligands is their like. Any other bond to one counts as another species, and so as another step. Whether such a layer would form, or last at a process's temperature, isn't tested here. Each reactant and product is at its lowest found, in a cell of its own with the whole layer.", "the_layer_alone_in_rev-vdW-DF2": {"copies_by_their_bonds": {"I to 2 Al and 2 Ni": 3}}, "search": "The learned potential PET-MAD began 18 scans and 40 guesses with the bonds half made, tried tops in 112 further arrangements of the spectators, and refined the lowest. DFT tried 3 of its lowest paths, and a lower one may exist. Moves between sites, of the spectators too, are taken to be faster than the step.", "known_errors": ["Against 15 barriers of small molecules on Ru, Rh, Ir and NiAl, derived from measurements (three are those of functionals that match molecular beams, one of them RPBE), the mean absolute error was 0.41 eV (46% of the mean size) in rev-vdW-DF2, 0.50 (55%) in r²SCAN+rVV10, 0.35 (39%) in optB88-vdW and 0.16 (18%) in RPBE. On average rev-vdW-DF2 put the 7 from the gas 0.56 eV (77%) too low, the 5 splittings on the surface 0.29 eV (31%) too low and the 3 recombinations 0.28 eV (22%) too high. In rev-vdW-DF2, 29 differences between them of over 0.2 eV (0.87 on average) were 58% off, and 86% had the right sign. So rev-vdW-DF2 missed our pass mark (0.2 eV and 25%, with differences under 50% off and 85% right in sign). RPBE met it. Trends between faces are barely tested. No measured case had a halogen, a precursor or a large ligand, or was on Mo or a silicide.", "In all 26 whole reactions that were checked against tabulated enthalpies (of metal halides, carbonyls and RuO₄), all four methods put the way from the gaseous precursor to the film too far uphill, by a mean 1.6 to 1.9 eV a molecule (47% to 57% of the mean size). Their spread doesn't show this error, and how it's shared among the steps is unknown.", "That check is of clean faces. Among spectators only two values were checked, water's binding among O on Ru and CO's barrier to burning among O on Rh (with 0.44 of a layer, against the measured 0.5), and the mean absolute error was 0.18 eV (20% of the mean size) in rev-vdW-DF2, 0.33 (37%) in r²SCAN+rVV10, 0.18 (21%) in optB88-vdW and 0.27 (30%) in RPBE. These are too few for a pass.", "A lower arrangement may exist. A fragment that is no step's reactant has seldom had such a start.", "Of 161 random states and tops on covered faces, a search twice as long from another seed found one lower by over 0.1 eV for 29 (18%), by 1.12 eV at most, and only a higher one for 25. It found one for 1 of the 2 that had none.", "In 14 random cases with no spin in the narrower cells, VASP's r²SCAN+rVV10 gave the saddles' heights over their two ends within 0.008 eV of this program's on average (1.0% of their mean size), and 0.04 eV at worst."], "outcome": "The top is a saddle that was converged on DFT's forces, with a negative curvature along its mode. DFT relaxations from its two sides gave the structures before and after it. Those could stop at 0.05 eV/Å, so either may be a shelf and no true minimum.", "top_above_the_reactants_eV": {"covered": {"rev-vdW-DF2": 2.0, "r²SCAN+rVV10": 2.01, "optB88-vdW": 2.14, "RPBE": 2.21, "range": "0.21 eV, 10% of their mean size (0.14 eV without RPBE)"}, "clean": {"rev-vdW-DF2": 1.9, "r²SCAN+rVV10": 1.9, "optB88-vdW": 1.97, "RPBE": 2.05}}, "top_above_the_products_eV": {"covered": {"rev-vdW-DF2": 1.05, "r²SCAN+rVV10": 1.1, "optB88-vdW": 1.05, "RPBE": 0.7, "range": "0.40 eV, 41% of their mean size (0.05 eV without RPBE)"}, "clean": {"rev-vdW-DF2": 0.85, "r²SCAN+rVV10": 0.84, "optB88-vdW": 0.88, "RPBE": 0.78}}, "reaction_energy_eV": {"covered": {"rev-vdW-DF2": 0.95, "r²SCAN+rVV10": 0.9, "optB88-vdW": 1.09, "RPBE": 1.5, "range": "0.60 eV, 54% of their mean size (0.19 eV without RPBE)", "signs": "agree"}, "clean": {"rev-vdW-DF2": 1.05, "r²SCAN+rVV10": 1.07, "optB88-vdW": 1.09, "RPBE": 1.27}}, "rise_of_the_top_from_the_clean_face_eV": {"rev-vdW-DF2": -0.06, "r²SCAN+rVV10": -0.04, "optB88-vdW": -0.03, "RPBE": 0.21, "range": "0.27 eV, of values near zero (0.03 eV without RPBE)", "signs": "differ, but only by RPBE's"}, "rates": {"about": "By transition-state theory, at kT/h over the highest in free energy of the top and the two sides, with no tunnelling, diffusion or count of equivalent paths. Where two fragments meet, a constant is per site, and is to be multiplied by both coverages. The adsorbate's atoms vibrate harmonically on a rigid slab, with imaginary modes and those under 50 cm⁻¹ raised to that, which understates the entropy of what is loosely bound. They leave out the layer's own vibrations and the entropy of its arrangements.", "°C": [200, 300, 400], "forward": {"rev-vdW-DF2_zero_point_change_to_the_top_eV": -0.19, "rev-vdW-DF2_prefactor_over_the_top_at_300_°C_per_s": "2.5e+12", "log10_rate_constant_per_s": {"rev-vdW-DF2": [-6.9, -3.5, -1.1], "r²SCAN+rVV10": [-7.0, -3.6, -1.1], "optB88-vdW": [-8.4, -4.7, -2.1], "RPBE": [-9.2, -5.3, -2.6], "range": [2.3, 1.8, 1.5], "range_without_RPBE": [1.5, 1.2, 1.0]}}, "backward": {"rev-vdW-DF2_zero_point_change_to_the_top_eV": 0.0, "rev-vdW-DF2_prefactor_over_the_top_at_300_°C_per_s": "2.8e+13", "log10_rate_constant_per_s": {"rev-vdW-DF2": [2.2, 4.3, 5.7], "r²SCAN+rVV10": [1.7, 3.8, 5.3], "optB88-vdW": [2.2, 4.2, 5.7], "RPBE": [5.9, 7.3, 8.3], "range": [4.2, 3.5, 3.0], "range_without_RPBE": [0.5, 0.5, 0.4]}}}, "in_rev-vdW-DF2": {"apart": {"Ni(Cp)*": "Ni to 2 Al and 2 Ni", "Ni(cyclo[CCHCHCHCH])*": "Ni to 2 Al and 1 Ni; C to 1 Al and 1 Ni; C to 1 Ni (×3); C to 1 Al; Ni to a spectator's I", "H*": "H to 1 Al and 2 Ni"}, "along_the_path": {"before": {"eV_against_the_top_on_the_structures_mesh": -1.52, "parting_C10–H11_Å": 1.09, "bonded": "Ni to 2 Al and 1 Ni"}, "top": {"eV_against_the_top_on_the_structures_mesh": 0.0, "parting_C10–H11_Å": 1.65, "bonded": "Ni to 2 Al and 1 Ni; C to 1 Al and 1 Ni; H to 1 Ni; Ni to a spectator's I"}, "after": {"eV_against_the_top_on_the_structures_mesh": -0.36, "parting_C10–H11_Å": 2.57, "bonded": "Ni to 2 Al and 1 Ni; C to 1 Al and 1 Ni; H to 1 Al and 1 Ni; Ni to a spectator's I"}}, "at_the_top": {"bonds_to_the_slab_Å": {"Ni1–Al(s)": [2.39, 2.41], "Ni1–Ni(s)": [2.77], "C10–Ni(s)": [1.99], "C10–Al(s)": [2.4], "H11–Ni(s)": [1.51]}, "own_bonds_Å": {"Ni1–C2": 2.16, "Ni1–C4": 2.13, "C2–C4": 1.42, "Ni1–C6": 2.16, "C4–C6": 1.43, "Ni1–C8": 2.21, "C6–C8": 1.42, "Ni1–C10": 2.25, "C2–C10": 1.47, "C8–C10": 1.46}, "bader_charge_e": -1.0, "bader_charges_e": {"Ni1": -0.28, "C2": -0.14, "C4": -0.1, "C6": -0.1, "C8": -0.12, "C10": -0.4}, "work_function_eV": {"the_layer_alone": 4.39, "with_it": 3.95}, "wavenumbers_cm-1": "813i 88 116 130 166 186 205 212 290 308 422 552 560 722 760 795 809 820 864 975 1024 1034 1090 1127 1249 1296 1380 1384 1774 3099 3125 3139 3152", "to_the_nearest_spectators_Å": ["Ni1–I(l) 2.59", "H9–I(l) 2.73", "Ni1–I(l) 4.73"], "structure_Å": "Ni1 0.00 0.00 1.82; C2 -1.33 1.60 2.37; H3 -2.36 1.84 2.10; C4 -0.98 0.84 3.51; H5 -1.67 0.30 4.15; C6 0.43 0.96 3.70; H7 1.02 0.51 4.49; C8 0.94 1.80 2.68; H9 1.99 2.09 2.57; C10 -0.13 2.25 1.80; H11 -0.40 3.87 1.63; Al(s) 0.92 1.15 -0.06; Al(s) -0.90 -1.17 -0.08; Ni(s) 1.64 -1.21 -0.05; Ni(s) -0.04 3.45 0.22; I(l) 0.73 -2.46 2.22; I(l) 4.68 2.14 2.18; I(l) -4.07 -2.39 2.13"}}, "notes": ["Ni(cyclo[CCHCHCHCH])* is bound differently on the clean face (Ni to 2 Al and 2 Ni; C to 1 Al), so the two faces' values are of unlike states."], "doubts": ["Some of these results are doubtful; see the notes after them."], "notes_on_the_results": {"doubts": ["Ni(cyclo[CCHCHCHCH])* has a ring that lies on the surface, and holds its Ni by only one carbon, so it's well on the way to splitting."]}, "run_times": ["a search for a fragment's layers with the learned potential PET-MAD (74 atoms): 964 s on 16 vCPUs (AMD EPYC).", "anneals by molecular dynamics, and relaxations with a learned potential, and not DFT (67 atoms): 43 s on one shared H100.", "relaxations with a learned potential, and not DFT (67 atoms): 1 s on one shared H100.", "rev-vdW-DF2 relaxation of a slab in our DFT code, 5 runs (67 atoms): 32 to 64 s each on 16 vCPUs (AMD EPYC).", "rev-vdW-DF2 single point on a slab in our DFT code, with a search for lower electronic states, 4 runs (67 to 78 atoms): 55 to 505 s each on 16 vCPUs (AMD EPYC, Intel Xeon).", "a search for a fragment's poses with the learned potential PET-MAD (75 atoms): 153 s on 16 vCPUs (AMD EPYC).", "a search for a step's saddles with the learned potential PET-MAD, 2 runs (75 to 78 atoms): 512 to 1,841 s each on 16 vCPUs (AMD EPYC, Intel Xeon).", "a search for a fragment's poses among spectators with the learned potential PET-MAD (78 atoms): 273 s on 16 vCPUs (Intel Xeon).", "rev-vdW-DF2 search for a saddle and its ends in our DFT code, with the learned potential PET-MAD choosing the steps (78 atoms): 792 s on 16 vCPUs (AMD EPYC).", "r²SCAN+rVV10 single point on a slab in our DFT code, with a search for lower electronic states, 2 runs (67 to 78 atoms): 97 to 176 s each on 16 vCPUs (AMD EPYC, Intel Xeon).", "optB88-vdW single point on a slab in our DFT code, with a search for lower electronic states, 2 runs (67 to 78 atoms): 51 to 58 s each on 16 vCPUs (AMD EPYC, Intel Xeon).", "RPBE single point on a slab in our DFT code, with a search for lower electronic states, 2 runs (67 to 78 atoms): 39 to 55 s each on 16 vCPUs (AMD EPYC, Intel Xeon).", "rev-vdW-DF2 force constants of an adsorbate by finite differences in our DFT code, 2 runs (78 atoms): 263 to 493 s each on 16 vCPUs (AMD EPYC, Intel Xeon)."]}